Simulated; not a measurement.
{"formula": "Cs2Cr(NO3)5", "space_group": "P3_221", "property": "band gap and magnetic moments under pressure", "method": {"name": "r²SCAN+U (U = 1 eV on Cr), from cells of slightly less and more volume with the shape and atoms relaxed, at 0 K", "program": "dft", "known_error": "In our tests of r²SCAN on nine mostly stiff crystals without moments, the gap's dE/d ln V was on average 1.0 eV from the measured one and its dE/dP 7 meV per GPa, though a soft crystal's error per GPa can be many times that, and those tests say nothing of a magnet's slopes."}, "notes": ["The remaining notes are on the crystal's structure and ground state.", "In our tests on oxides, the gap in r²SCAN with a U missed measured ones by 0.5 eV on average, and was about as often too wide as too narrow.", "r²SCAN+U can choose the wrong magnetic order, or give one to a crystal that really has none."], "caution": "Some of these results are doubtful; see the notes after them.", "values": {"gap_slope_with_pressure_meV_per_GPa": -39.2, "gap_slope_with_log_volume_eV": 0.45, "least_direct_gap_slope_with_log_volume_eV": 0.85, "log_moment_slope_with_log_volume": 0.03, "hydrostatic_bulk_modulus_GPa": 11.5}, "structure": {"cell": {"a": 11.135, "c": 10.034}, "sites": [["Cs", "3a", 0.2961, 0, "2/3"], ["Cs", "3b", 0.4625, 0, "1/6"], ["Cr", "3a", 0.6914, 0, "2/3"], ["N", "3a", 0.9114, 0, "2/3"], ["N", "6c", 0.0923, 0.7482, 0.057], ["N", "6c", 0.244, 0.6846, 0.4222], ["O", "3a", 0.0192, 0, "2/3"], ["O", "6c", 0.0313, 0.7019, 0.6349], ["O", "6c", 0.0886, 0.8921, 0.3976], ["O", "6c", 0.1101, 0.61, 0.4003], ["O", "6c", 0.1319, 0.771, 0.1821], ["O", "6c", 0.1881, 0.4865, 0.0906], ["O", "6c", 0.1829, 0.8063, 0.9729], ["O", "6c", 0.3053, 0.6208, 0.4399]], "relaxed_in": "r²SCAN+U (U = 1 eV on Cr)", "starting_structure": "a measured one from the Crystallography Open Database"}, "ground_state": {"method": "r²SCAN+U", "program": "dft", "energy_above_hull_meV_per_atom": 0, "band_gap_eV": 3.29, "magnetic_order": "ferromagnetic", "kind_of_order_is_decided_in_this_method": false}, "notes_on_the_results": {"notes": ["With 2% less and more volume (steps of 0.02 in ln V), and the shape and atoms relaxed, in the same magnetic order, the pressure changes by +0.25 and −0.21 GPa, which is a bulk modulus of 11.5 GPa. Each 1% of volume changes a by 0.09% and c by 0.81%.", "The r²SCAN+U gap changes by −9 meV when squeezed and by +9 meV when stretched, so dE/d ln V is 0.45 eV and dE/dP is −39.2 meV per GPa.", "The least direct gap changes by −17 meV when squeezed and by +17 meV when stretched, so its dE/d ln V is 0.85 eV and its dE/dP is −74.0 meV per GPa.", "The integral of the spin density's size, which is 0.14 μB per atom, changes by −0.07% when squeezed and by +0.06% when stretched, so d ln m/d ln V is 0.03. The net moment doesn't change.", "A slope of under 1 eV in the volume is within the method's error, so even its sign is unsure.", "The remaining notes are on the crystal's structure and ground state.", "The magnetic order is undecided, since the lowest states are too close to rank with confidence.", "The gap depends on the order: in r²SCAN+U and on the same k-points, another state, with opposed spins and no net moment, has a gap that is 0.06 eV wider."]}, "run_times": {"this_property": ["r²SCAN+U relaxation in a fixed cell, 5 runs (69 atoms, 48 k-points, spin-polarised): from 2.0 min (3 steps) to 6.2 min (9 steps) on 16 vCPUs (Intel Xeon), summing to 20 min.", "r²SCAN+U single point with band energies, 3 runs (69 atoms, 48 k-points, spin-polarised): from 1.9 min (bands at 15 k-points) to 3.4 min (bands at 32 k-points) on 16 vCPUs (Intel Xeon), summing to 8.6 min.", "Together these used 7.5 vCPU-hours."]}}